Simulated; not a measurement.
{"what": "the Zn 2p, Hf 4f and O 1s XPS lines at a defect", "defect": "a vacancy of O", "place": "3.1 Å into the amorphous HfO₂ from interface 2, amorphous InGaZn₄O₇ over amorphous HfO₂", "stack": "amorphous HfO₂ on amorphous InGaZn₄O₇", "series": ["XPS lines: the O vacancy in a stack of amorphous HfO₂ on amorphous InGaZn₄O₇, by its depth at interface 2, amorphous InGaZn₄O₇ over amorphous HfO₂"], "model": "The clean cell has 263 atoms and is 11.0 × 11.0 Å in the plane. It repeats 14 Å of amorphous InGaZn₄O₇ and 12 Å of amorphous HfO₂, with no vacuum. The periodic stack has 14 Å of amorphous InGaZn₄O₇ and 12 Å of amorphous HfO₂, with two abrupt interfaces and no hydrogen. Both glasses were melted and quenched together, with walls to keep their cations from mixing, on the learned potential NEP89, and then annealed on the learned potential PET-MAD, while a restraint kept the layers from polarising along the normal. This one was chosen from 10 that r²SCAN relaxed, by their energies, gaps, built-in fields and odd coordinations. r²SCAN aged it by keeping whichever of 560 local disturbances lowered it, and relaxed its atoms and its period at a fixed area. It is one model of many possible local structures.", "method": "XPS binding energies by ΔSCF in VASP 6.6.1, with plane waves to 420 eV and PAW potentials, in the screened hybrid HSE06, the meta-GGA r²SCAN and the GGA PBEsol, each self-consistent. A binding energy is the total energy with one core electron taken from one atom, less the ground state's, with the atoms held. The valence electrons relax about the hole. The hole is spherical and has no spin, and the other core electrons are frozen, so there are no multiplets, spin–orbit splittings, satellites or widths. The structures were relaxed beforehand in our DFT code's HSE06. The runs have the one k-point (¼, ¼, ¼). The electron leaves the cell, and the hole's periodic images are removed by this study's own solution of Komsa and Pasquarello's model, with the layers' calculated optical permittivities. That leaves a lone hole at its nearest interface, with the thick layer on each side going on for ever, and with any layer of under 8.5 Å between them as it is. No layer has free carriers. The defect has the lowest form that a search found near its site, from starts that were built by rule or proposed by learned potentials. It's named as it was built, and its bonds show what it became. Only a few of the added and near atoms have a hole. Most near ones were picked for a bond to an added atom or for the largest change of their potential in our DFT code, so they aren't typical. Each charge has the spin that a search for lower electronic states found in our DFT code, and keeps it with the hole. Of the charges that stayed at the defect, those given are up to three that HSE06 has lowest as the Fermi level crosses the upper half of the gap of amorphous InGaZn₄O₇, with the one at its top, and the neutral one of a bare O vacancy. None under −4 was tried, and those over +4 only for some impurities and added protons. The defect's own images are removed by that model too, with static permittivities, and its cell is lined up with the clean stack at the far atoms. The PAW files are Ga_d, Hf_sv_GW, In_d, O and Zn. VASP's warning from BRMIX comes once, as a charged cell's run starts from neutral atoms' densities, and is harmless there. Where mixing didn't settle, a run went on by direct minimisation, and any error from FEXCP is that first try's.", "known_errors": "Against measurements, this study's HSE06 values (r²SCAN's at metals) were off on average by 0.32 eV (28.4%) in 55 shifts of atoms at interfaces or defects (with the right sign in 50 of the 51 of 0.3 eV or more), 0.33 eV (12.1%) in 16 shifts between layers (with the right sign in 16 of the 16 of 0.3 eV or more) and 0.42 eV (42% of a typical shift of 1 eV) in 38 lines counted from another element's or from a metal's Fermi level. Our marks are 25% with nine right signs in ten for each of the first two groups, and 0.5 eV for the third. By those, the first misses. Without GeO₂'s values, whose miss led us to change Ge's PAW file, the first group was 0.29 eV (26.6%) off, and the first misses. 49 more measured values have no calculated one. A measured peak's assignment to a bonding is itself often inferred, and some were measured on another shell, as Ga's and Ge's 3d. Of the shifts in the first two groups, O's 12 were 0.50 eV (32.1%) off. As a test of the frozen core, HSE06's shifts between gas molecules were set against all-electron ΔSCF in PySCF: Zn 2p was, on average over 2 shifts, 0.07 eV (5%) too small; Hf 4f was, on average over 3 shifts, 0.29 eV (21%) too large; O 1s was, on average over 15 shifts, 0.02 eV (1%) off. In r²SCAN, a cell of twice the area moved six shifts in three clean stacks by up to 0.04 eV (4% of a shift of 1 eV), and a 4 × 4 mesh of k-points by up to 0.01. A shift between two layers includes this model's interface dipole. Its error can only be judged from the band offsets, which have the functional's own error too. Over this study's defects the size checks average 0.02, 0.03 and 0.07 eV at charges 0, ±1 and ±2 (about 9, 3 and 6% of the initial-state changes), though far-reaching forms have none. At ±3 and ±4, where few have one, the correction for the defect's images averages 0.4 eV (25%). No higher charge has one, so those are the least sure. ", "notes": ["With the defect in charge +2, 4 bonds beyond the defect's own atoms have formed or broken, so the changes include a rearrangement of the stack.", "With the defect in charge 0, 5 bonds beyond the defect's own atoms have formed or broken, so the changes include a rearrangement of the stack; in a cell of twice the area, where it may have relaxed to another form, the potential at these atoms differs by up to 0.35 eV in our DFT code's HSE06.", "No value is given where the far atoms' levels don't move as a lone hole would move them, so that its images can't be removed. That is so in PBEsol for Hf144 in charge 0 and O69 in charge 0."], "conventions": "A shift is positive where the binding energy is higher, and counts from a layer's mean line in the clean stack: Zn 2p and O 1s from that of the amorphous InGaZn₄O₇ and Hf 4f and O 1s from that of the amorphous HfO₂. A mean line is that of the layer's regular inner atoms, with their mean initial state and the mean screening of up to three of them. A shift's initial-state part is that of the core's Kohn–Sham level in the ground state, and its final-state part is the rest, which comes from how the hole is screened. Where both layers have an element, each atom's shift counts from the layer in which it lies. No shift between the two layers is given, since this model's interface dipole is probably far from a real stack's. Each binding energy is calculated as a difference from the same line in a gas, and put on an absolute scale by the measured Zn 2p₃/₂ at 1029.1 eV in Zn (as given in J. Chem. Phys., 68, 696, 1978) and O 1s at 539.9 eV in H₂O (as given in Huang, J. Chem. Theory Comput., 20, 7990, 2024). A shift uses no measured value. The valence edge of amorphous InGaZn₄O₇ is its bulk's, at the layer's middle in the clean stack, in each functional's own bands, and a crystal's includes spin–orbit coupling. Its distance from this cell's last filled level is our DFT code's, with r²SCAN's for PBEsol. A measurement from the Fermi level is higher by that level's height over the edge. An IAO charge is an atom's charge in our DFT code's intrinsic atomic orbitals, in HSE06, without the hole. Atoms keep their numbers in the clean stack. A depth counts from the plane that divides two layers, which an interface's own atoms can lie on either side of. Interface 1 is amorphous InGaZn₄O₇ under amorphous HfO₂. Interface 2 is amorphous InGaZn₄O₇ over amorphous HfO₂. Added atoms follow the last. A change is an atom's binding energy with the defect, less its own in the clean stack. Places in Å count from the defect's centre, with z across the layers. A size check is what a cell of twice the area, relaxed again, would add to a line's initial-state part, going by the potential at that atom in our DFT code's HSE06. The values don't include it.", "mean_lines_of_the_clean_stack": [{"line": "Zn 2p", "layer": "amorphous InGaZn₄O₇", "inner_atoms": 20, "of_which_a_hole_counts_in_the_mean": 3, "shift_eV": "the zero", "Zn 2p₃/₂ binding energy from the valence edge of amorphous InGaZn₄O₇, eV": {"HSE06": 1019.28, "r²SCAN": 1019.96, "PBEsol": 1020.03}, "standard_deviation_of_their_initial_state_shifts_in_PBEsol_eV": 0.21, "slope_of_the_layer's_initial_state_shifts_along_z_in_PBEsol_eV_per_nm": -0.12, "part of the line that is screening by the other layers, in the continuum model, eV": -0.01}, {"line": "O 1s", "layer": "amorphous InGaZn₄O₇", "inner_atoms": 44, "of_which_a_hole_counts_in_the_mean": 3, "shift_eV": "the zero", "O 1s binding energy from the valence edge of amorphous InGaZn₄O₇, eV": {"HSE06": 527.89, "r²SCAN": 528.72, "PBEsol": 529.04}, "standard_deviation_of_their_initial_state_shifts_in_PBEsol_eV": 0.29, "slope_of_the_layer's_initial_state_shifts_along_z_in_PBEsol_eV_per_nm": -0.12, "part of the line that is screening by the other layers, in the continuum model, eV": -0.01}, {"line": "Hf 4f", "layer": "amorphous HfO₂", "inner_atoms": 21, "of_which_a_hole_counts_in_the_mean": 3, "shift_eV": "the zero", "Hf 4f binding energy on a scale that puts the mean O 1s line of the amorphous HfO₂ at 531 eV, less that of gaseous HfF₄ from the vacuum, eV": {"HSE06": -7.97, "r²SCAN": -7.9, "PBEsol": -8.04}, "standard_deviation_of_their_initial_state_shifts_in_PBEsol_eV": 0.26, "slope_of_the_layer's_initial_state_shifts_along_z_in_PBEsol_eV_per_nm": 0.15, "part of the line that is screening by the other layers, in the continuum model, eV": 0.01}, {"line": "O 1s", "layer": "amorphous HfO₂", "inner_atoms": 39, "of_which_a_hole_counts_in_the_mean": 3, "shift_eV": "the zero", "standard_deviation_of_their_initial_state_shifts_in_PBEsol_eV": 0.27, "slope_of_the_layer's_initial_state_shifts_along_z_in_PBEsol_eV_per_nm": 0.15, "part of the line that is screening by the other layers, in the continuum model, eV": 0.01}], "the_same_atoms_in_the_clean_stack": [{"atom": "Zn54", "place": "1.7 Å into the amorphous HfO₂ from interface 2", "bonds_angstrom": {"O99": 2.036, "O260": 2.039, "O69": 2.061, "O255": 2.086, "O206": 2.168}, "iao_charge": 1.54, "Zn 2p shift, eV": {"HSE06": -0.21, "r²SCAN": -0.15, "PBEsol": -0.14}, "parts_of_PBEsol's_shift_eV": {"initial_state": -0.28, "final_state": 0.14}}, {"atom": "Hf144", "place": "4.1 Å into the amorphous HfO₂ from interface 2", "bonds_angstrom": {"O187": 2.033, "O69": 2.083, "O247": 2.181, "O206": 2.216, "O200": 2.231, "O212": 2.252, "O186": 2.308}, "iao_charge": 1.59, "Hf 4f shift, eV": {"HSE06": 0.61, "r²SCAN": 0.57, "PBEsol": 0.54}, "parts_of_PBEsol's_shift_eV": {"initial_state": 0.61, "final_state": -0.07}}, {"atom": "O69", "place": "3.4 Å into the amorphous HfO₂ from interface 2", "bonds_angstrom": {"Hf153": 2.044, "Zn54": 2.061, "Hf144": 2.083, "Hf147": 2.322}, "iao_charge": -0.86, "O 1s shift, eV": {"HSE06": 0.03, "r²SCAN": 0.05, "PBEsol": 0.07}, "parts_of_PBEsol's_shift_eV": {"initial_state": 0.06, "final_state": 0.01}}], "with_the_defect": [{"charge": "+2", "net_spin_moment_mu_B": 0, "Fermi levels at which our DFT code's HSE06 has it lowest of the charges that stayed at the defect, in eV over the valence edge of amorphous InGaZn₄O₇ where that layer comes nearest, in a gap of 2.47 eV": [0.0, 2.47], "place": "3.1 Å into the amorphous HfO₂ from interface 2", "new_bonds_angstrom": {"O69–Hf177": 2.18, "O94–Hf153": 2.42, "O115–Hf177": 2.17, "Hf151–O231": 2.61}, "broken_bonds_angstrom": {"O69–Hf147": 3.55, "Hf146–O237": 3.07, "Hf177–O248": 3.38}, "atoms_with_a_hole": [{"atom": "Zn54", "which": "2.3 Å from the defect's centre", "place": "1.5 Å into the amorphous HfO₂ from interface 2", "bonds_angstrom": {"O99": 1.912, "O260": 1.943, "O69": 2.044, "O255": 2.068}, "iao_charge": 1.51, "Zn 2p shift, eV": {"HSE06": 0.26, "r²SCAN": 0.28, "PBEsol": 0.27}, "parts_of_PBEsol's_shift_eV": {"initial_state": 0.28, "final_state": -0.01}, "change_eV": {"HSE06": 0.47, "r²SCAN": 0.43, "PBEsol": 0.42}, "parts_of_PBEsol's_change_eV": {"initial_state": 0.56, "final_state": -0.14}, "size_check_eV": -0.03}, {"atom": "Hf144", "which": "2.5 Å from the defect's centre", "place": "4.3 Å into the amorphous HfO₂ from interface 2", "bonds_angstrom": {"O187": 2.009, "O69": 2.019, "O247": 2.062, "O200": 2.129, "O212": 2.135, "O186": 2.239}, "iao_charge": 1.52, "Hf 4f shift, eV": {"HSE06": 0.52, "r²SCAN": 0.48, "PBEsol": 0.42}, "parts_of_PBEsol's_shift_eV": {"initial_state": 0.44, "final_state": -0.02}, "change_eV": {"HSE06": -0.08, "r²SCAN": -0.09, "PBEsol": -0.12}, "parts_of_PBEsol's_change_eV": {"initial_state": -0.17, "final_state": 0.05}, "size_check_eV": 0.07}, {"atom": "O69", "which": "1.4 Å from the defect's centre", "place": "3.5 Å into the amorphous HfO₂ from interface 2", "bonds_angstrom": {"Hf144": 2.019, "Zn54": 2.044, "Hf177": 2.182, "Hf153": 2.381}, "iao_charge": -0.91, "O 1s shift, eV": {"HSE06": 0.95, "r²SCAN": 0.93, "PBEsol": 0.85}, "parts_of_PBEsol's_shift_eV": {"initial_state": 0.89, "final_state": -0.04}, "change_eV": {"HSE06": 0.92, "r²SCAN": 0.89, "PBEsol": 0.78}, "parts_of_PBEsol's_change_eV": {"initial_state": 0.83, "final_state": -0.05}, "size_check_eV": -0.04}], "near_atoms_angstrom": {"O69": [1.02, -0.88, -0.38], "Hf177": [-1.04, -1.27, -0.97], "O260": [-0.98, -1.56, 1.22], "O227": [-2.08, 0.43, -0.73], "Zn54": [0.9, -1.28, 1.63], "Hf160": [-1.28, 1.74, 0.71], "Hf144": [2.12, 0.64, -1.14], "O187": [0.64, 1.04, -2.43], "O120": [-0.03, 1.36, 2.37], "O133": [0.56, 2.68, 0.28], "O186": [2.73, 1.25, 0.93], "O115": [0.19, -1.67, -2.72], "O70": [-0.55, -3.2, -0.75], "O141": [-2.7, 0.75, 1.86], "O114": [-1.64, 2.67, -1.25], "Zn57": [-2.25, -1.0, 2.65], "Hf153": [1.8, -2.65, -1.76]}, "PBEsol's initial-state changes of the near atoms' lines, with no hole, eV": {"O69 1s": 0.83, "Hf177 4f": 0.15, "O260 1s": 0.34, "O227 1s": 0.44, "Zn54 2p": 0.56, "Hf160 4f": 0.27, "Hf144 4f": -0.17, "O187 1s": 0.48, "O120 1s": 0.49, "O133 1s": 0.4, "O186 1s": 0.1, "O115 1s": 0.6, "O70 1s": 0.28, "O141 1s": 0.16, "O114 1s": 0.24, "Zn57 2p": 0.17, "Hf153 4f": 0.91}}, {"charge": "0", "net_spin_moment_mu_B": 0, "Fermi levels at which our DFT code's HSE06 has it lowest of the charges that stayed at the defect, in eV over the valence edge of amorphous InGaZn₄O₇ where that layer comes nearest, in a gap of 2.47 eV": "none", "place": "3.1 Å into the amorphous HfO₂ from interface 2", "new_bonds_angstrom": {"Zn54–Hf160": 3.23, "O94–Hf153": 2.48, "O133–Hf144": 2.28, "Hf158–O200": 2.83, "Hf171–O202": 2.77}, "broken_bonds_angstrom": {"O70–Hf153": 2.88, "O119–Hf171": 3.09, "Hf144–O200": 3.23}, "atoms_with_a_hole": [{"atom": "Zn54", "which": "1.7 Å from the defect's centre", "place": "1.9 Å into the amorphous HfO₂ from interface 2", "bonds_angstrom": {"O69": 2.073, "O255": 2.185, "Hf160": 3.228}, "bond_angles_degrees": [86, 106, 160], "iao_charge": 1.1, "Zn 2p shift, eV": {"HSE06": -0.74, "r²SCAN": -0.65, "PBEsol": -0.58}, "parts_of_PBEsol's_shift_eV": {"initial_state": 0.06, "final_state": -0.64}, "change_eV": {"HSE06": -0.53, "r²SCAN": -0.49, "PBEsol": -0.44}, "parts_of_PBEsol's_change_eV": {"initial_state": 0.34, "final_state": -0.78}, "size_check_eV": 0.22}, {"atom": "Hf144", "which": "2.1 Å from the defect's centre", "place": "3.8 Å into the amorphous HfO₂ from interface 2", "bonds_angstrom": {"O69": 2.014, "O187": 2.015, "O212": 2.18, "O186": 2.181, "O247": 2.228, "O133": 2.276}, "iao_charge": 1.32, "Hf 4f shift, eV": {"HSE06": -0.24, "r²SCAN": -0.22}, "change_eV": {"HSE06": -0.85, "r²SCAN": -0.79}, "size_check_eV": 0.26}, {"atom": "O69", "which": "2.3 Å from the defect's centre", "place": "3.6 Å into the amorphous HfO₂ from interface 2", "bonds_angstrom": {"Hf153": 2.002, "Hf144": 2.014, "Zn54": 2.073, "Hf147": 2.769}, "iao_charge": -0.87, "O 1s shift, eV": {"HSE06": -0.43, "r²SCAN": -0.39}, "change_eV": {"HSE06": -0.46, "r²SCAN": -0.44}, "size_check_eV": 0.35}], "near_atoms_angstrom": {"Zn54": [0.62, -1.1, 1.21], "Hf144": [1.81, 0.7, -0.68], "Hf160": [-1.17, 1.55, 0.73], "O69": [1.78, -1.31, -0.5], "O227": [-2.38, 0.35, -0.73], "O133": [0.71, 2.46, 0.24], "Hf177": [-2.02, -1.58, -0.43], "O187": [0.76, 0.84, -2.4], "O260": [-1.45, -2.11, 1.5], "O120": [-0.14, 1.72, 2.54], "O114": [-1.51, 2.43, -1.27], "O70": [-0.64, -3.03, -0.77], "O141": [-2.66, 0.59, 1.87], "O186": [2.82, 1.33, 1.14], "O115": [0.51, -1.88, -3.1], "O99": [2.73, -1.32, 2.11], "O255": [1.12, -3.19, 1.62]}, "PBEsol's initial-state changes of the near atoms' lines, with no hole, eV": {"Zn54 2p": 0.34, "Hf144 4f": -0.3, "Hf160 4f": 0.38, "O69 1s": -0.09, "O227 1s": 0.38, "O133 1s": 0.52, "Hf177 4f": -0.14, "O187 1s": 0.2, "O260 1s": -0.07, "O120 1s": 0.13, "O114 1s": 0.18, "O70 1s": -0.02, "O141 1s": 0.16, "O186 1s": 0.06, "O115 1s": 0.04, "O99 1s": -0.25, "O255 1s": 0.29}}], "agreement_of_the_functionals_on_the_changes": {"margin": 0.1, "all methods": {"on_each_atom's_sign": {"agree": 5, "disagree": 0, "too_close_to_tell": 1}, "on_each_pair's_order": {"agree": 14, "disagree": 0, "too_close_to_tell": 1}}, "r²SCAN against HSE06": {"on_each_atom's_sign": {"agree": 5, "disagree": 0, "too_close_to_tell": 1}, "on_each_pair's_order": {"agree": 14, "disagree": 0, "too_close_to_tell": 1}, "mean_difference": 0.00667, "mean_absolute_difference_as_percent_of_the_mean_size": 6.0, "mean_absolute_difference_in_changes_between_atoms_as_percent_of_their_mean_size": 6.1}, "PBEsol against HSE06": {"on_each_atom's_sign": {"agree": 3, "disagree": 0, "too_close_to_tell": 1}, "on_each_pair's_order": {"agree": 6, "disagree": 0}, "mean_difference": -0.035, "mean_absolute_difference_as_percent_of_the_mean_size": 16.0, "mean_absolute_difference_in_changes_between_atoms_as_percent_of_their_mean_size": 14.3}}, "median minutes for one hole on 32 CPUs, with each functional starting from the last one's orbitals": {"PBEsol": 8.0, "r²SCAN": 8.0, "HSE06": 75.8}, "run_times": ["single points of the ground state in VASP, in PBEsol, then r²SCAN, then HSE06, 3 runs (262 to 263 atoms): 6,777 to 10,100 s each on 32 vCPUs (AMD EPYC).", "single points with a core hole in VASP, in PBEsol, then r²SCAN, then HSE06, 21 runs (262 to 263 atoms): 3,992 to 9,519 s each on 32 vCPUs (AMD EPYC, Intel Xeon)."]}